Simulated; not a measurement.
{"formula": "Cs3RbK2Cl6", "space_group": "C2/m", "property": "relaxed structure and formation energy", "method": {"name": "r²SCAN+rVV10", "program": "dft"}, "notes": ["A learned potential took the relaxation's first steps, and DFT finished it. No distortion of lower symmetry was looked for, except any that an order of spins or orbitals brings, so the crystal may be unstable against one.", "The hull is built from a list of measured and predicted phases of these elements, in the same method. Most of those were relaxed by a learned potential and then loosely by DFT, which in a few left the potential's cell as it was.", "A label such as Cs1 counts that element's sites, in the structure's order.", "The formation energy is relative to bcc Cs, bcc Rb, bcc K and Cl₂ molecules.", "Our list of phases has no other structure of this formula, so none was compared.", "The gap of a halide in r²SCAN+rVV10 is typically 25 to 35% too narrow, by our tests."], "values": {"formation_energy_eV_per_atom": -2.283, "energy_above_hull_meV_per_atom": 30, "cohesive_energy_eV_per_atom": 3.36, "band_gap_eV": 5.5, "gap_is_direct": true, "least_direct_gap_eV": 5.5, "density_g_per_cm3": 2.95, "volume_Å3_per_atom": 36.35, "magnetic_order": "none", "dimensions_of_bonding": 3, "is_polar": false, "nearest_neighbours_Å": {"K–Cl": 3.17, "Rb–Cl": 3.25, "Cs–Cl": 3.39}, "neighbours": {"Cs1": "6 Cl (2 at 3.39 and 4 at 3.45 Å) [CsCl₆ octahedron, angles 84 to 96°]", "Cs2": "6 Cl (2 at 3.40, 2 at 3.44 and 2 at 3.45 Å) [CsCl₆ octahedron, angles 84 to 97°]", "Rb": "6 Cl (2 at 3.25 and 4 at 3.27 Å) [RbCl₆ octahedron, angles 86 to 94°]", "K": "6 Cl (4 at 3.17 and 2 at 3.18 Å) [KCl₆ octahedron, angles 85 to 93°]", "Cl1": "2 K at 3.17 Å, 1 Rb at 3.25 Å and 3 Cs (1 at 3.39 and 2 at 3.44 Å)", "Cl2": "2 K at 3.17 and 3.18 Å, 1 Rb at 3.27 Å and 3 Cs (1 at 3.40 and 2 at 3.45 Å)"}, "lowest_mixture_of_other_formulas": [{"formula": "CsCl", "space_group": "Pm-3m", "share_of_atoms": 0.5, "formation_energy_eV_per_atom": -2.341, "structure_is_from": "the Materials Project"}, {"formula": "KCl", "space_group": "Fm-3m", "share_of_atoms": 0.333, "formation_energy_eV_per_atom": -2.288, "structure_is_from": "the Materials Project"}, {"formula": "RbCl", "space_group": "Pm-3m", "share_of_atoms": 0.167, "formation_energy_eV_per_atom": -2.282, "structure_is_from": "the Materials Project"}], "energy_above_that_mixture_meV_per_atom": 30}, "structure": {"cell": {"a": 8.061, "b": 13.954, "c": 8.209, "beta": 109.11}, "sites": [["Cs", "2a", 0, 0, 0], ["Cs", "4g", 0, 0.3362, 0], ["Rb", "2d", 0, 0.5, 0.5], ["K", "4h", 0, 0.1673, 0.5], ["Cl", "4i", 0.232, 0, 0.7224], ["Cl", "8j", 0.2463, 0.329, 0.7259]], "relaxed_in": "r²SCAN+rVV10", "before_relaxation": {"source": "a calculated one from the Alexandria database", "space_group": "C2/m", "cell": {"a": 8.297, "b": 14.369, "c": 8.306, "beta": 109.45}, "sites": [["Cs", "2a", 0, 0, 0], ["Cs", "4g", 0, 0.3344, 0], ["Rb", "2d", 0, 0.5, 0.5], ["K", "4h", 0, 0.1668, 0.5], ["Cl", "4i", 0.2353, 0, 0.7276], ["Cl", "8j", 0.2463, 0.3297, 0.7277]]}}, "notes_on_the_results": {"notes": ["The RbCl in the mixture lies 5 meV per atom below its usual form, which is in space group Fm-3m (COD 9009736).", "No moments survive from a start with parallel spins.", "The band gap is direct, at Γ."], "on_the_method": {"known_error": "On compounds with a large volume per atom in our tests, it missed measured formation enthalpies by 0.06 eV per atom and volumes by 1.7% on average. Its competing phases and elements may have used any of our builds. Put on one zero, their energies agreed within 0.13 meV per atom in nine of ten, but about one magnetic run in fifty ended in another state."}}, "run_times": {"relaxation_and_ground_state": ["The learned potential PET-MAD, first guess at the structure, which DFT may not use (12 atoms): 12 s on 4 vCPUs (Intel Xeon).", "r²SCAN+rVV10 single point (12 atoms, 3×3×3 k-mesh, spin-polarised): 22 s on 4 vCPUs (Intel Xeon).", "r²SCAN+rVV10 relaxation, 2 runs (12 atoms): 5 s (100 k-points, 2 steps) and 11 s (3×3×3 k-mesh, 6 steps) on 16 vCPUs.", "r²SCAN+rVV10 single point with band energies (12 atoms, 3×3×3 k-mesh, bands at 75 k-points): 12 s on 16 vCPUs (Intel Xeon).", "r²SCAN+rVV10 single point with band energies (12 atoms, 3×3×3 k-mesh, bands at 5 k-points): 13 s on 4 vCPUs (Intel Xeon).", "Together these used 11 vCPU-minutes."]}}